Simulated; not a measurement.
{"formula": "CsY(SeO3)Cl2", "space_group": "P2_1/c", "property": "band gap under pressure", "method": {"name": "r²SCAN+rVV10, from cells of slightly less and more volume with the shape and atoms relaxed, at 0 K", "program": "dft", "known_error": "In our tests of r²SCAN on nine mostly stiff crystals without moments, the gap's dE/d ln V was on average 1.0 eV from the measured one and its dE/dP 7 meV per GPa, though a soft crystal's error per GPa can be many times that."}, "notes": ["The remaining notes are on the crystal's structure and ground state.", "The gap in r²SCAN+rVV10 is typically 20 to 30% too narrow, by our tests."], "structure": {"cell": {"a": 6.623, "b": 6.933, "c": 17.593, "beta": 102.51}, "sites": [["Cs", "4e", 0.246, 0.2102, 0.0579], ["Y", "4e", 0.1388, 0.67, 0.2576], ["Se", "4e", 0.3611, 0.1785, 0.2948], ["Cl", "4e", 0.1262, 0.6907, 0.1071], ["Cl", "4e", 0.2342, 0.6383, 0.4108], ["O", "4e", 0.178, 0.1555, 0.7524], ["O", "4e", 0.1863, 0.5057, 0.7697], ["O", "4e", 0.4907, 0.6606, 0.2706]], "relaxed_in": "r²SCAN+rVV10", "starting_structure": "a calculated one from the Materials Project"}, "values": {"gap_slope_with_pressure_meV_per_GPa": -76.7, "gap_slope_with_log_volume_eV": 1.68, "least_direct_gap_slope_with_log_volume_eV": 1.85, "hydrostatic_bulk_modulus_GPa": 21.9}, "ground_state": {"method": "r²SCAN+rVV10", "program": "dft", "energy_above_hull_meV_per_atom": 3, "band_gap_eV": 4.92, "magnetic_order": "none"}, "notes_on_the_results": {"notes": ["With 2% less and more volume (steps of 0.02 in ln V), and the shape and atoms relaxed, the pressure changes by +0.46 and −0.42 GPa, which is a bulk modulus of 21.9 GPa. Each 1% of volume changes a by 0.13%, b by 0.18% and c by 0.75%, and the angles too.", "The r²SCAN+rVV10 gap changes by −36 meV when squeezed and by +31 meV when stretched, so dE/d ln V is 1.68 eV and dE/dP is −76.7 meV per GPa.", "The least direct gap changes by −40 meV when squeezed and by +34 meV when stretched, so its dE/d ln V is 1.85 eV and its dE/dP is −84.2 meV per GPa."]}, "run_times": {"this_property": ["r²SCAN+rVV10 relaxation in a fixed cell, 7 runs (32 atoms, 60 k-points): from 36 s (3 steps) to 58 s (6 steps) on 16 vCPUs (AMD EPYC), summing to 6.0 min.", "r²SCAN+rVV10 single point with band energies, 3 runs (32 atoms, 12 k-points, bands at 41 k-points): 22 to 24 s each on 16 vCPUs (AMD EPYC), summing to 69 s.", "Together these used 1.9 vCPU-hours."]}}